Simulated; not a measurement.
{"formula": "Zr2Co2Au", "space_group": "P4/mbm", "property": "magnetic ground state among collinear orders", "method": {"name": "r²SCAN", "program": "dft", "known_error": "On metals of V to Ni other than oxides and halides in our tests, it told rightly whether a magnet has a net moment or is an antiferromagnet in 82 of 96, made strong magnets' net moments 14% too large on average, and gave moments to 13 of 22 that have no magnetic order. Its competing phases and elements may have used any of our builds. Put on one zero, their energies agreed within 0.13 meV per atom in nine of ten, but about one magnetic run in fifty ended in another state."}, "notes": ["The moments are spins alone, and a site's is that within a sphere whose radius is about 0.4 of its atom's shortest bond.", "The values with spin–orbit coupling rest on a further run, with no atom moved and the spins started along c. All the others leave it out.", "r²SCAN puts the magnetic metals Cr, Fe and Co too low in energy beside many of their compounds, so one that has been made can seem unstable, most of all where that element is among its competing phases.", "Plain r²SCAN's moments in the antiferromagnetic metals that we tested were about right where the measured ones are large, but 1 to 2 μB too high where those are about 2 μB or less. Plain r²SCAN also gives moments, small or large, to many metals that have no magnetic order."], "caution": "Some of these results are doubtful; see the notes after them.", "structure": {"cell": {"a": 7.044, "c": 3.312}, "sites": [["Zr", "4g", 0.1786, 0.6786, 0], ["Co", "4h", 0.3821, 0.8821, 0.5], ["Au", "2b", 0, 0, 0.5]], "relaxed_in": "r²SCAN", "starting_structure": "a calculated one from the Open Quantum Materials Database"}, "values": {"magnetic_order": "antiferromagnetic", "kind_of_order_is_decided_in_this_method": true, "net_moment_μB_per_formula_unit": 0.0, "site_moments_μB": {"Zr": [0.03, -0.03], "Co": [1.27, -1.27]}, "with_spin_orbit": {"sizes_of_spin_moments_μB": {"Co": 1.25}}, "without_it_on_the_same_k_points": {"sizes_of_spin_moments_μB": {"Co": 1.25}}, "list_of_orders": [{"order": "the ground state's order (spins opposed in none of the Co–Co pairs at 2.34 Å, none at 3.34 Å and all at 3.97 Å)", "energy_meV_per_magnetic_atom": -13.2}, {"order": "parallel spins", "energy_meV_per_magnetic_atom": 0}, {"order": "spins opposed in none of the Co–Co pairs at 2.34 Å, none at 3.34 Å and half at 3.97 Å", "energy_meV_per_magnetic_atom": 6.6}, {"order": "spins opposed in none of the Co–Co pairs at 2.34 Å, all at 3.34 Å and none at 3.97 Å", "energy_meV_per_magnetic_atom": 33}, {"order": "spins opposed in all of the Co–Co pairs at 2.34 Å, none at 3.34 Å and half at 3.97 Å", "energy_meV_per_magnetic_atom": 135}]}, "ground_state": {"method": "r²SCAN", "program": "dft", "energy_above_hull_meV_per_atom": 26}, "notes_on_the_results": {"notes": ["By their coarse meshes of k-points, the list's energies can be several meV off.", "Spins are parallel out to 3.31 Å, and opposed in all of the Co–Co pairs at 3.98 Å and in none at 4.06 Å. The spins form (100) layers 1.7 to 1.9 Å apart, two up and two down.", "This is the lowest state found from 12 collinear starts. The list's distances and energies, per Co, are from rougher runs with fewer k-points, on the structure relaxed from parallel spins. With the two compared states relaxed and with the full k-points, this state lies 13.3 meV per Co below parallel spins. The list leaves out further states, from +43 up."]}}